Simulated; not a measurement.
{"formula": "Tc4Si7", "space_group": "P-4c2", "property": "spin–orbit splittings at the band edges", "method": {"name": "r²SCAN with spin–orbit coupling", "program": "dft", "known_error": "In our tests on 11 semiconductors with no atom heavier than tellurium, r²SCAN's split-off energies were typically 5% under the measured ones (in Carrier and Wei, arXiv:cond-mat/0403409), while its gaps are usually too narrow, and its spin splittings have had only one test against measurement (Sakano et al., arXiv:1205.3005)."}, "notes": ["The bands, and so the gap, were made self-consistent with spin–orbit coupling, with no atom moved.", "The remaining notes are on the crystal's structure and ground state.", "The crystal lies 13 meV per atom above another structure of this formula, one built by analogy with a form of Re₄Si₇, in space group Cm.", "A real form can lie above another if it is made at high pressure or temperature. DFT can also misrank two forms, as r²SCAN puts rutile above anatase, and hcp Co above bcc.", "In an intermetallic compound, boride, carbide or silicide of a transition metal, the gap in r²SCAN can be too wide as well as too narrow."], "structure": {"cell": {"a": 5.74, "c": 18.032}, "sites": [["Tc", "2a", 0, 0, 0.25], ["Tc", "2c", 0, 0, 0], ["Tc", "4h", 0.5, 0.5, 0.1306], ["Tc", "4i", 0, 0.5, 0.0647], ["Tc", "4i", 0, 0.5, 0.3077], ["Si", "4e", 0.3408, 0.3408, 0.25], ["Si", "8j", 0.1517, 0.1903, 0.3845], ["Si", "8j", 0.1535, 0.3298, 0.6839], ["Si", "8j", 0.2246, 0.3482, 0.959]], "relaxed_in": "r²SCAN", "starting_structure": "a calculated one from the Materials Project"}, "values": {"r²SCAN_gap_without_the_coupling_eV": 1.18, "r²SCAN_gap_with_the_coupling_eV": 1.18, "valence_top_at": "Γ", "conduction_bottom_at": "X", "valence_spin_splitting_meV": 0, "valence_spin_splitting_coefficient_α_eV_Å": "under 0.05", "conduction_spin_splitting_meV": 0, "conduction_spin_splitting_coefficient_α_eV_Å": "under 0.05"}, "ground_state": {"method": "r²SCAN", "program": "dft", "energy_above_hull_meV_per_atom": 13, "magnetic_order": "none"}, "notes_on_the_results": {"notes": ["Without the coupling, neither edge is a threefold level that lies clear of the other bands, so no split-off energy is given.", "Spins at the valence edge: the band's two branches lie within 1 meV of each other. Near Γ they have no splitting that is linear in k, or one with a coefficient under 0.05 eV Å.", "Spins at the conduction edge: the band's two branches lie within 1 meV of each other. Near X they have no splitting that is linear in k, or one with a coefficient under 0.05 eV Å. The fit gives about 0.045, which is too small to be resolved here."]}, "run_times": {"this_property": ["r²SCAN+SOC single point with band energies (44 atoms, 16 k-points, with a search for the band edges over many further k-points): 3.9 min on 16 vCPUs (AMD EPYC)."]}}